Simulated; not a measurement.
{"formula": "Na4Al3Si3O12I", "space_group": "P-43n", "property": "band gap under pressure", "method": {"name": "r²SCAN, from cells of slightly less and more volume with the shape and atoms relaxed, at 0 K", "program": "dft", "known_error": "In our tests of r²SCAN on nine mostly stiff crystals without moments, the gap's dE/d ln V was on average 1.0 eV from the measured one and its dE/dP 7 meV per GPa, though a soft crystal's error per GPa can be many times that."}, "notes": ["The slopes leave out spin–orbit coupling, which can change them.", "The remaining notes are on the crystal's structure and ground state.", "The gap in r²SCAN is typically 20 to 30% too narrow, by our tests.", "With spin–orbit coupling a gap in r²SCAN is usually too narrow, so it needn't be nearer the real one than the gap without."], "caution": "The crystal's structure or ground state is in some doubt; see the notes after the results.", "values": {"gap_slope_with_pressure_meV_per_GPa": 84.4, "gap_slope_with_log_volume_eV": -5.15, "least_direct_gap_slope_with_log_volume_eV": -5.15, "hydrostatic_bulk_modulus_GPa": 61.0}, "structure": {"cell": {"a": 9.005}, "sites": [["Na", "8e", 0.199, 0.199, 0.199], ["Al", "6c", 0.25, 0.5, 0], ["Si", "6d", 0.25, 0, 0.5], ["O", "24i", 0.0522, 0.3584, 0.6514], ["I", "2a", 0, 0, 0]], "relaxed_in": "r²SCAN", "starting_structure": "a measured one from the Crystallography Open Database"}, "ground_state": {"method": "r²SCAN", "program": "dft", "energy_above_hull_meV_per_atom": 0, "band_gap_eV": 4.84, "band_gap_with_spin_orbit_eV": 4.58, "magnetic_order": "none"}, "notes_on_the_results": {"notes": ["With 2% less and more volume (steps of 0.02 in ln V), and the shape and atoms relaxed, the pressure changes by +1.27 and −1.17 GPa, which is a bulk modulus of 61.0 GPa.", "The r²SCAN gap changes by +101 meV when squeezed and by −105 meV when stretched, so dE/d ln V is −5.15 eV and dE/dP is 84.4 meV per GPa.", "The gap stays direct, so the least direct gap has nearly the same slope.", "The remaining notes are on the crystal's structure and ground state.", "The ground state's band edges weren't searched for again with spin–orbit coupling, so its gap with that may be too wide."]}, "run_times": {"this_property": ["r²SCAN relaxation in a fixed cell, 3 runs (46 atoms, 54 k-points): from 20 s (1 step) to 45 s (4 steps) on 16 vCPUs (AMD EPYC), summing to 1.7 min.", "r²SCAN single point with band energies, 3 runs (46 atoms, 3×3×3 k-mesh, bands at 6 k-points): 12 to 16 s each on 16 vCPUs (AMD EPYC), summing to 41 s.", "Together these used 38 vCPU-minutes."]}}